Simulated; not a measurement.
{"formula": "Zn2SiO4", "space_group": "R-3", "property": "relaxed structure and ground state", "method": {"name": "B3LYP", "program": "dft", "in_general": "The crystal is relaxed with density functional theory in a plane-wave PAW code, using B3LYP, a hybrid functional that was fitted to molecules, with a fifth of exact exchange, with spin. DFT starts from a learned potential's guess (PET-MAD or PET-OMat) where that lies near the starting structure, and from the starting structure too where the guess goes far. A few collinear magnetic orders are tried wherever a moment survives, and the relaxation keeps the starting symmetry unless such an order lowers it. All this is at 0 K, for perfectly ordered crystals, without zero-point energy, spin–orbit coupling, a Hubbard U or long-range dispersion forces. Here r²SCAN relaxes each crystal first and searches its magnetic orders. B3LYP then relaxes it again on a coarser k-mesh, and its energy is corrected to the usual mesh by the change that r²SCAN shows between the two. In HSE06, where we tested it, that leaves an error of about 2 meV per atom in an insulator, and up to 20 in a metal. Where both functionals give a crystal no moments and a gap of over 0.15 eV, and r²SCAN shows that the coarser mesh displaces its structure, that is corrected in the same way."}, "values": {"volume_Å3_per_atom": 12.79, "density_g_per_cm3": 4.13, "formation_energy_eV_per_atom": -2.293, "band_gap_eV": 4.97, "least_direct_gap_eV": 4.97, "magnetic_order": "none"}, "structure": {"cell": {"a": 14.077, "c": 9.387}, "sites": [["Zn", "18f", 0.014, 0.2084, 0.084], ["Zn", "18f", 0.0207, 0.2129, 0.4179], ["Si", "18f", 0.0135, 0.2097, 0.7506], ["O", "18f", 0.0025, 0.3201, 0.7488], ["O", "18f", 0.0748, 0.2052, 0.8959], ["O", "18f", 0.0791, 0.2061, 0.6077], ["O", "18f", 0.1035, 0.2147, 0.2491]], "relaxed_in": "B3LYP", "starting_structure": "a measured one from the Crystallography Open Database", "before_relaxation": {"space_group": "R-3", "cell": {"a": 13.948, "c": 9.315}, "sites": [["Zn", "18f", 0.0174, 0.2091, 0.0846], ["Zn", "18f", 0.0231, 0.215, 0.4186], ["Si", "18f", 0.0161, 0.2116, 0.7506], ["O", "18f", 0.0042, 0.322, 0.751], ["O", "18f", 0.0773, 0.2056, 0.8964], ["O", "18f", 0.0836, 0.2092, 0.6074], ["O", "18f", 0.106, 0.2164, 0.2505]]}}, "measured": ["Measured at an unlisted temperature: a = 13.948 Å and c = 9.315 Å (Klaska et al., Acta Crystallographica B, 1978; COD 9007627). The relaxed volume is 2.6% larger. In the measured cell, the relaxed fractional coordinates put every atom within 0.06 Å of its measured place."], "notes_on_the_results": {"notes": ["Relaxed Zn₂SiO₄: space group R-3, 42 atoms in the primitive cell, 12.79 Å³ per atom, 4.13 g/cm³", "Neighbours: Zn1 and Zn2 have 4 O at 1.96 to 2.00 Å [ZnO₄ tetrahedron, angles 104 to 118°]. Si has 4 O (1 at 1.63 and 3 at 1.64 Å) [SiO₄ tetrahedron]. O1, O2, O3 and O4 have 1 Si at 1.63 to 1.64 Å and 2 Zn at 1.96 to 2.00 Å. The shortest Zn–Si distance is 3.12 Å and Zn–Zn 3.14 Å.", "Formation energy: −2.293 eV per atom, from hcp Zn (space group P6_3/mmc), Si (space group Fd-3m) and O₂ molecules.", "Magnetism: no moments.", "r²SCAN had relaxed the crystal to 12.41 Å³ per atom.", "Band gap (B3LYP): 4.97 eV, direct, at Γ. On this structure r²SCAN's gap is 3.35 eV, and direct."]}, "run_times": {"this_calculation": ["The learned potential PET-MAD, first guess at the structure, which DFT may not use (42 atoms): 16 s on 4 vCPUs (AMD EPYC).", "r²SCAN single point, 2 runs (42 atoms): 9 s (2×2×2 k-mesh) and 31 s (3×3×3 k-mesh, spin-polarised) on 4 vCPUs.", "r²SCAN single point, 2 runs (42 atoms): 11 s (80 k-points) and 16 s (100 k-points) on 16 vCPUs (AMD EPYC).", "r²SCAN relaxation (42 atoms, 3×3×3 k-mesh, 4 steps): 18 s on 4 vCPUs (AMD EPYC 9R45).", "B3LYP relaxation (42 atoms, 2×2×2 k-mesh, 6 steps): 50 s on 16 vCPUs (AMD EPYC).", "r²SCAN single point with band energies, 2 runs (42 atoms, 3×3×3 k-mesh): 4 s (bands at 3 k-points) and 19 s (bands at 47 k-points) on 16 vCPUs (AMD EPYC).", "B3LYP single point (42 atoms, 3×3×3 k-mesh): 33 s on 16 vCPUs (AMD EPYC).", "Together these used 40 vCPU-minutes."]}}